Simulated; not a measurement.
{"formula": "SrPb2CrCl8", "space_group": "P2/m", "property": "relaxed structure and formation energy", "method": {"name": "r²SCAN+U+rVV10 (U = 1 eV on Cr)", "program": "dft", "known_error": "On oxides and halides with a U in our tests, it missed measured formation enthalpies by 0.03 eV per atom and volumes by 2% on average. Its competing phases and elements may have used any of our builds. Put on one zero, their energies agreed within 0.13 meV per atom in nine of ten, but about one magnetic run in fifty ended in another state."}, "notes": ["The values with spin–orbit coupling rest on a further run, with no atom moved and the spins started along c. All the others leave it out. In our tests on four compounds of Pb, formation energies lay 0.12 eV per atom below measured enthalpies on average without the coupling, and 0.03 below with it.", "The hull is built from a list of measured and predicted phases of these elements, in the same method. Most of those were relaxed by a learned potential and then loosely by DFT, which in a few left the potential's cell as it was.", "The energies of the metals with a U, and of O₂, F₂ and Cl₂, each have a shift that is fitted to measured formation enthalpies.", "A label such as Cl1 counts that element's sites, in the structure's order.", "Our list of phases has no other structure of this formula, so none was compared.", "Its gap is called direct or indirect in the zone of the magnetic cell, which is twice as large as the crystal's primitive cell and folds its bands.", "In our tests on five chlorides and bromides, the gap in r²SCAN with a U was up to 1.5 eV too narrow.", "r²SCAN+U+rVV10 can choose the wrong magnetic order, or give one to a crystal that really has none."], "caution": "Some of these results are doubtful; see the notes after them.", "structure": {"cell": {"a": 6.285, "b": 8.32, "c": 6.689, "beta": 92.19}, "sites": [["Sr", "1a", 0, 0, 0], ["Pb", "2l", 0.5, 0.2657, 0.5], ["Cr", "1b", 0, 0.5, 0], ["Cl", "2m", 0.2534, 0, 0.6558], ["Cl", "2n", 0.2356, 0.5, 0.6637], ["Cl", "4o", 0.2305, 0.2871, 0.1356]], "relaxed_in": "r²SCAN+U+rVV10 (U = 1 eV on Cr)", "before_relaxation": {"source": "a calculated one from the Alexandria database", "space_group": "P2/m", "cell": {"a": 6.486, "b": 8.409, "c": 6.834, "beta": 92.74}, "sites": [["Sr", "1a", 0, 0, 0], ["Pb", "2l", 0.5, 0.2661, 0.5], ["Cr", "1b", 0, 0.5, 0], ["Cl", "2m", 0.2728, 0, 0.6777], ["Cl", "2n", 0.2577, 0.5, 0.6744], ["Cl", "4o", 0.21, 0.2902, 0.1494]]}}, "values": {"formation_energy_eV_per_atom": -1.662, "energy_above_hull_meV_per_atom": 85, "band_gap_eV": 1.49, "gap_is_direct": true, "least_direct_gap_eV": 1.49, "density_g_per_cm3": 3.98, "volume_Å3_per_atom": 29.13, "magnetic_order": "antiferromagnetic", "kind_of_order_is_decided_in_this_method": true, "net_moment_μB_per_formula_unit": 0.0, "formation_energy_with_spin_orbit_eV_per_atom": -1.61, "band_gap_with_spin_orbit_eV": 1.45, "dimensions_of_bonding": 3, "is_polar": false, "nearest_neighbours_Å": {"Cr–Cl": 2.44, "Pb–Cl": 2.81, "Sr–Cl": 2.85}, "neighbours": {"Sr": "6 Cl (2 at 2.85 and 4 at 2.92 Å) [SrCl₆ octahedron, angles 70 to 110°]", "Pb": "6 Cl (2 at 2.81 and 4 at 2.92 Å) [PbCl₆ octahedron, angles 81 to 93°]", "Cr": "6 Cl (4 at 2.44 and 2 at 2.74 Å) [CrCl₆ octahedron, uneven bonds, angles 87 to 93°]", "Cl1": "1 Sr at 2.85 Å and 2 Pb at 2.92 Å", "Cl2": "1 Cr at 2.74 Å and 2 Pb at 2.81 Å", "Cl3": "1 Cr at 2.44 Å, 1 Pb at 2.92 Å and 1 Sr at 2.92 Å"}, "shortest_distances_of_other_pairs_Å": {"Pb–Pb": 3.9}, "lowest_mixture_of_other_formulas": [{"formula": "PbCl2", "space_group": "Pnma", "share_of_atoms": 0.5, "formation_energy_eV_per_atom": -1.389, "structure_is_from": "the Materials Project"}, {"formula": "CrCl2", "space_group": "Cmc2_1", "share_of_atoms": 0.25, "formation_energy_eV_per_atom": -1.348, "structure_is_by_analogy": true}, {"formula": "SrCl2", "space_group": "Pnma", "share_of_atoms": 0.25, "formation_energy_eV_per_atom": -2.857, "structure_is_by_analogy": true}], "energy_above_that_mixture_meV_per_atom": 85}, "notes_on_the_results": {"notes": ["DFT reaches this structure both by itself and after a learned potential has taken the relaxation's first steps. No distortion of lower symmetry was looked for, except any that an order of spins or orbitals brings, so the crystal may be unstable against one.", "Through its 6 Cl, Sr shares edges with 2 Cr, and corners with 8 Pb. Through its 6 Cl, Pb shares edges with 2 Pb, and corners with 4 Sr and 4 Cr. Through its 6 Cl, Cr shares edges with 2 Sr, and corners with 8 Pb.", "The formation energy is relative to fcc Sr (ferromagnetic in r²SCAN+rVV10, unlike the real metal; the moments lower that metal by about 8 meV per Sr atom), fcc Pb, Cr's fitted energy and Cl₂'s fitted energy.", "The CrCl₂ in the mixture lies 2 meV per atom below a measured form, which is in space group Pnnm (COD 2310476).", "The SrCl₂ in the mixture lies 9 meV per atom below a measured form, which is in space group Fm-3m (COD 1541509).", "Occupations of the d shells' natural orbitals, out of 1 for each spin, with U = 1 eV on Cr: Cr, majority 0.99 × 3, 0.97, 0.26 and minority 0.16, 0.09, 0.05, 0.04, 0.03.", "The electrons with a U may settle in several states, and this is the lowest that a search found in this cell."]}, "run_times": {"relaxation_and_ground_state": ["The learned potential PET-OMat, first guess at the structure, which DFT may not use (12 atoms): 9 s on 4 vCPUs (Intel Xeon).", "r²SCAN+U+rVV10 single point, 9 runs (spin-polarised): from 14 s to 38 s (both of those: 12 atoms, 24 k-points, light settings) on 4 vCPUs (Intel Xeon), summing to 3.5 min.", "r²SCAN+U+rVV10 single point, 9 runs (spin-polarised): from 5 s (24 atoms, 12 k-points, light settings) to 29 s (24 atoms, 54 k-points) on 16 vCPUs, summing to 2.3 min.", "r²SCAN+U+rVV10 search for the lowest filling of the orbitals, 3 runs (spin-polarised, light settings): from 42 s (12 atoms, 8 k-points) to 2.6 min (24 atoms, 5 k-points) on 4 vCPUs (Intel Xeon), summing to 4.0 min.", "r²SCAN+U+rVV10 relaxation, 2 runs (12 atoms, spin-polarised): 14 s (36 k-points, 9 steps) and 14 s (16 k-points, 5 steps) on 16 vCPUs.", "r²SCAN+U+rVV10 single point with band energies, 4 runs (24 atoms, spin-polarised): from 22 s (12 k-points, bands at 11 k-points) to 63 s (54 k-points, bands at 55 k-points) on 16 vCPUs (Intel Xeon), summing to 2.9 min.", "r²SCAN+U+rVV10+SOC single point with band energies (24 atoms, 12 k-points, bands at 11 k-points): 2.9 min on 16 vCPUs (Intel Xeon).", "Together these used 2.8 vCPU-hours."]}}